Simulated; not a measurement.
{"step": "SiH3N(CH3)2* → SiH2N(CH3)2* + H*", "covered_by": "CO*, 4 in the cell, or 3.0 a nm²", "face": "Mo₃Si(110)", "about": "Part of a network of reactions for the thermal atomic layer deposition of Mo3Si on itself. The slab was cut from the crystal at rev-vdW-DF2's lattice (a = 4.891 Å), and is 6.7 Å thick, with its lowest 44% of atoms held and Si outermost. In rev-vdW-DF2 it had the lowest surface energy of 15 endings of 5 low-index faces that aren't polar, each in its smallest cell, at chemical potentials midway between those of the film's equilibria with its two neighbouring solids. In rev-vdW-DF2's tests of this slab with Cl, CO and an adatom, a finer k-mesh than the energies' moved an energy of adsorption by up to 0.008 eV (0.5%), a wider cell (where the site was the same) by 0.005 eV (0.3%), and more held layers by 0.05 eV (3.1%), where the percentages are of those energies' mean size.", "method": "Plane-wave PAW DFT in our DFT code. rev-vdW-DF2 made the structures and vibrations, from starts that learned potentials proposed, and r²SCAN+rVV10, optB88-vdW and RPBE are single points on those structures. optB88-vdW is close kin to rev-vdW-DF2, so their agreement shows little. RPBE has no dispersion, so it binds large fragments too weakly, to the slab and to each other. A star marks what is adsorbed. Energies are electronic, with no zero-point energy unless they say so. PET-MAD ran with D3 dispersion. The slab is Mo48Si24, with its lowest 32 atoms held, in a cell of 1.35 nm² by 22.5 Å, with a dipole correction. Its k-mesh is 2×2 shifted for structures and 3×3 shifted for energies, which are extrapolated from a Gaussian smearing of 0.2 eV. Each energy had a search for lower electronic states. rev-vdW-DF2's also tested for a magnet, and the other methods have spin only where it found one. In a bond or a structure the slab's atoms are marked (s) and the layer's (l), and z is from the slab's highest atom under the layer alone. Atoms count as bonded within 1.22 times the sum of their covalent radii plus 0.1 Å, and hollows of different stacking aren't told apart. Wavenumbers are with the slab held still, so by the reduced mass the stretch of a bond to one of its atoms is too low, by up to about half where that atom is much the lighter. The layer is held still too, so the stretch of a heavy atom's bond to one of its light atoms can be several times too low. The layer's copies are spectators, and whatever the equation names is added to them. Every structure has that same count, which stay whole on the slab but are arranged anew, and its energy is taken against the layer alone, as its own search arranged it, which needn't be the lowest way. What is added can squeeze the spectators into the rest of a small cell, which can cost more than on a wide face at this coverage. Only a metal atom that is added, bare or in a complex, may bond to spectators, and not if one of its ligands is their like. Any other bond to one counts as another species, and so as another step. Whether such a layer would form, or last at a process's temperature, isn't tested here. Each reactant and product is at its lowest found, in a cell of its own with the whole layer. But SiH3N(CH3)2* was sought by landing the free molecule, so a lower form may lie behind a barrier. A path may pass through such a form, and the values still count from the given one.", "the_layer_alone_in_rev-vdW-DF2": {"copies_by_their_bonds": {"C to 1 Mo": 4}}, "search": "The learned potential PET-MAD began 18 scans and 40 guesses with the bonds half made, tried tops in 64 further arrangements of the spectators, and refined the lowest. DFT tried 3 of its lowest paths, and a lower one may exist. Moves between sites, of the spectators too, are taken to be faster than the step.", "known_errors": ["Against 15 barriers of small molecules on Ru, Rh, Ir and NiAl, derived from measurements (three are those of functionals that match molecular beams, one of them RPBE), the mean absolute error was 0.41 eV (46% of the mean size) in rev-vdW-DF2, 0.50 (55%) in r²SCAN+rVV10, 0.35 (39%) in optB88-vdW and 0.16 (18%) in RPBE. On average rev-vdW-DF2 put the 7 from the gas 0.56 eV (77%) too low, the 5 splittings on the surface 0.29 eV (31%) too low and the 3 recombinations 0.28 eV (22%) too high. In rev-vdW-DF2, 29 differences between them of over 0.2 eV (0.87 on average) were 58% off, and 86% had the right sign. So rev-vdW-DF2 missed our pass mark (0.2 eV and 25%, with differences under 50% off and 85% right in sign). RPBE met it. Trends between faces are barely tested. No measured case had a halogen, a precursor or a large ligand, or was on Mo or a silicide.", "That check is of clean faces. Among spectators only two values were checked, water's binding among O on Ru and CO's barrier to burning among O on Rh (with 0.44 of a layer, against the measured 0.5), and the mean absolute error was 0.18 eV (20% of the mean size) in rev-vdW-DF2, 0.33 (37%) in r²SCAN+rVV10, 0.18 (21%) in optB88-vdW and 0.27 (30%) in RPBE. These are too few for a pass.", "A lower arrangement may exist. A fragment that is no step's reactant has seldom had such a start.", "Of 161 random states and tops on covered faces, a search twice as long from another seed found one lower by over 0.1 eV for 29 (18%), by 1.12 eV at most, and only a higher one for 25. It found one for 1 of the 2 that had none.", "In 14 random cases with no spin in the narrower cells, VASP's r²SCAN+rVV10 gave the saddles' heights over their two ends within 0.008 eV of this program's on average (1.0% of their mean size), and 0.04 eV at worst."], "outcome": "The top is a saddle that was converged on DFT's forces, with a negative curvature along its mode. DFT relaxations from its two sides gave the structures before and after it. Those could stop at 0.05 eV/Å, so either may be a shelf and no true minimum.", "top_above_the_reactants_eV": {"covered": {"rev-vdW-DF2": 0.13, "r²SCAN+rVV10": 0.17, "optB88-vdW": 0.13, "RPBE": 0.04, "range": "0.13 eV, 111% of their mean size (0.04 eV without RPBE)"}, "clean": {"rev-vdW-DF2": 0.13, "r²SCAN+rVV10": 0.16, "optB88-vdW": 0.13, "RPBE": 0.13}}, "top_above_the_free_molecule_eV": {"covered": {"rev-vdW-DF2": -2.17, "r²SCAN+rVV10": -2.32, "optB88-vdW": -2.02, "RPBE": -0.99, "range": "1.33 eV, 71% of their mean size (0.30 eV without RPBE)", "signs": "agree"}, "clean": {"rev-vdW-DF2": -2.13, "r²SCAN+rVV10": -2.3, "optB88-vdW": -1.96, "RPBE": -0.97}}, "rise_of_the_top_from_the_clean_face_eV": {"rev-vdW-DF2": -0.04, "r²SCAN+rVV10": -0.02, "optB88-vdW": -0.06, "RPBE": -0.01, "range": "0.05 eV, of values near zero (0.04 eV without RPBE)", "signs": "too near zero to tell"}, "entrance": "PET-MAD pressed the molecule through the layer onto the slab and lifted it off in several ways, and DFT relaxed only the highest point of the lowest one or two, with the height of its centre held and springs that keep its bonds from stretching far, which can raise it. A point whose layer then moved by over 0.8 Å is passed over, so the easiest way in may be lower. It lay 2.9 Å from the slab, and at -0.41 eV against the free molecule in rev-vdW-DF2. So no clear barrier over the gas was seen, but the potential may hide one further in.", "rates": {"about": "By transition-state theory, at kT/h over the highest in free energy of the top and the two sides, with no tunnelling, diffusion or count of equivalent paths. Where two fragments meet, a constant is per site, and is to be multiplied by both coverages. The adsorbate's atoms vibrate harmonically on a rigid slab, with imaginary modes and those under 50 cm⁻¹ raised to that, which understates the entropy of what is loosely bound. They leave out the layer's own vibrations and the entropy of its arrangements. The products apart have no energy here, so no rise to them is counted.", "°C": [200, 300, 400], "forward": {"rev-vdW-DF2_zero_point_change_to_the_top_eV": -0.07, "rev-vdW-DF2_prefactor_over_the_top_at_300_°C_per_s": "1.3e+13", "log10_rate_constant_per_s": {"rev-vdW-DF2": [12.4, 12.6, 12.7], "r²SCAN+rVV10": [12.0, 12.3, 12.4], "optB88-vdW": [12.4, 12.6, 12.7], "RPBE": [13.0, 13.1, 13.1], "range": [1.0, 0.8, 0.7], "range_without_RPBE": [0.4, 0.3, 0.3]}}, "from_the_gas": {"about": "Of an ideal gas that is trapped at every collision, and then either leaves or takes this step, on 15 sites a nm². It assumes a free way to where the path begins, which may be a ready hole in the layer, so the real chance may be orders of magnitude lower.", "collisions_per_site_and_s_at_10_Pa": [9300.0, 8500.0, 7800.0], "log10_chance_per_collision_if_the_way_in_is_free": {"rev-vdW-DF2": [0.0, 0.0, 0.0], "r²SCAN+rVV10": [0.0, 0.0, 0.0], "optB88-vdW": [0.0, 0.0, 0.0], "RPBE": [0.0, 0.0, 0.0], "range": [0.0, 0.0, 0.0], "range_without_RPBE": [0.0, 0.0, 0.0]}}}, "in_rev-vdW-DF2": {"apart": {"SiH3N(CH3)2*": "N to 1 Si; Si to 2 Mo and 2 Si; H to 1 Mo (×2)", "H*": "H to 3 Mo"}, "along_the_path": {"before": {"eV_against_the_top_on_the_structures_mesh": -0.13, "parting_Si10–H13_Å": 1.72, "bonded": "N to 1 Si; Si to 2 Mo and 2 Si; H to 1 Mo (×2)"}, "top": {"eV_against_the_top_on_the_structures_mesh": 0.0, "parting_Si10–H13_Å": 2.3, "bonded": "N to 1 Si; Si to 2 Mo and 2 Si; H to 1 Mo (×2)"}, "after": {"eV_against_the_top_on_the_structures_mesh": -0.06, "parting_Si10–H13_Å": 2.76, "bonded": "N to 1 Si; Si to 2 Mo and 2 Si; H to 1 Mo; H to 1 Mo and 1 Si"}}, "at_the_top": {"bonds_to_the_slab_Å": {"N5–Si(s)": [1.97], "Si10–Mo(s)": [2.46, 2.65], "Si10–Si(s)": [2.55, 2.8], "H11–Mo(s)": [1.85], "H13–Mo(s)": [1.79]}, "own_bonds_Å": {"C1–N5": 1.48, "N5–C6": 1.48, "N5–Si10": 1.9, "Si10–H11": 1.67, "Si10–H12": 1.5}, "bader_charge_e": -0.61, "bader_charges_e": {"C1": 0.28, "N5": -1.5, "C6": 0.28, "Si10": 1.63}, "work_function_eV": {"the_layer_alone": 5.27, "with_it": 4.63}, "wavenumbers_cm-1": "518i 94 110 150 200 208 223 238 317 325 366 434 492 522 613 709 746 879 1006 1071 1103 1142 1204 1283 1379 1407 1420 1429 1441 1446 1469 1583 2123 2924 2927 2996 2998 3005 3031", "to_the_nearest_spectators_Å": ["H7–C(l) 3.45", "Si10–C(l) 3.90", "H2–O(l) 4.56"], "structure_Å": "C1 0.00 0.00 2.61; H2 1.03 0.40 2.57; H3 -0.32 -0.07 3.66; H4 -0.66 0.68 2.06; N5 -0.03 -1.34 1.98; C6 0.90 -2.25 2.69; H7 0.90 -3.24 2.21; H8 1.92 -1.84 2.67; H9 0.58 -2.36 3.74; Si10 -1.74 -2.07 1.58; H11 -2.41 -0.56 1.34; H12 -2.36 -2.27 2.93; H13 -1.04 -4.23 1.21; Si(s) 0.16 -1.38 0.02; Mo(s) -1.48 -3.53 -0.38; Mo(s) -2.33 -0.54 -0.51; Si(s) -3.92 -2.78 -0.02; C(l) 2.42 -6.28 1.61; C(l) -5.44 -0.83 1.57; O(l) 1.68 4.91 2.76"}}, "notes": ["Where a top lies below the reactants or the products, the barrier is only the rise to the higher of those."], "run_times": ["a search for a fragment's layers with the learned potential PET-MAD (112 atoms): 2,717 s on 16 vCPUs (AMD EPYC).", "anneals by molecular dynamics, and relaxations with a learned potential, and not DFT (80 atoms): 145 s on one shared H100.", "relaxations with a learned potential, and not DFT (80 atoms): 2 s on one shared H100.", "rev-vdW-DF2 relaxation of a slab in our DFT code, 5 runs (80 atoms): 55 to 157 s each on 16 vCPUs (AMD EPYC).", "rev-vdW-DF2 single point on a slab in our DFT code, with a search for lower electronic states, 3 runs (80 to 93 atoms): 21 to 821 s each on 16 vCPUs (AMD EPYC, Intel Xeon).", "a search for a fragment's poses with the learned potential PET-MAD (85 atoms): 787 s on 16 vCPUs (AMD EPYC).", "a search for a step's saddles with the learned potential PET-MAD, 2 runs (85 to 93 atoms): 741 to 1,006 s each on 16 vCPUs (AMD EPYC).", "a search for a fragment's poses among spectators with the learned potential PET-MAD (93 atoms): 1,212 s on 16 vCPUs (Intel Xeon).", "rev-vdW-DF2 search for a saddle and its ends in our DFT code, with the learned potential PET-MAD choosing the steps (93 atoms): 1,296 s on 16 vCPUs (Intel Xeon).", "r²SCAN+rVV10 single point on a slab in our DFT code, with a search for lower electronic states, 2 runs (80 to 93 atoms): 183 to 187 s each on 16 vCPUs (AMD EPYC).", "optB88-vdW single point on a slab in our DFT code, with a search for lower electronic states, 2 runs (80 to 93 atoms): 62 to 153 s each on 16 vCPUs (AMD EPYC, Intel Xeon).", "RPBE single point on a slab in our DFT code, with a search for lower electronic states, 2 runs (80 to 93 atoms): 40 to 64 s each on 16 vCPUs (AMD EPYC).", "rev-vdW-DF2 force constants of an adsorbate by finite differences in our DFT code, 3 runs (93 atoms): 511 to 918 s each on 16 vCPUs (AMD EPYC, Intel Xeon)."]}